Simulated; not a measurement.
{"formula": "Al3AsTe3", "space_group": "Cm", "property": "second-order optical susceptibility", "method": {"name": "r²SCAN perturbation theory to third order, for the electrons at low frequency with the ions held, on the structure from r²SCAN+rVV10", "program": "The DFT code, with our own scripts for the figures over directions", "known_error": "In our tests on CdTe, ZnGeP₂, GaAs and ZnO, whose gaps in r²SCAN are under 1.5 eV, the largest entries were 1.2, 1.2, 1.35 and 3.2 times those measured with infrared light (ZnO's by Zu et al., arXiv:2304.14532), and a smaller entry was far rougher."}, "notes": ["The response has local fields but no excitons, and keeps r²SCAN's own gap, which is about 0.9 eV on its k-mesh, though a mesh can miss the band edges.", "d is half of χ⁽²⁾, in Voigt's notation with x along a, y along b and z normal to both. Symmetry, and Kleinman's at low frequency, gives the entries that aren't listed, and all change sign in the inverted crystal.", "A powder's d is Kurtz and Perry's root mean square over orientations, which ignores phase matching. The largest d is a size, without its sign.", "The values leave out spin–orbit coupling.", "The remaining notes are on the crystal's structure and ground state.", "Without spin–orbit coupling, a narrow gap in r²SCAN+rVV10 of a compound of Sb, Te, Hg or Tl can be too wide as well as too narrow."], "values": {"powder_d_pm_per_V": 35.9, "largest_d_with_pump_and_harmonic_polarised_alike_pm_per_V": 58.5, "light_polarised_for_that_d": "at θ = 55° from z and φ = 71° from x", "d_pm_per_V": {"d32": -41.8, "d13": -28.9, "d11": 28.3, "d12": -19.6, "d31": 10.9, "d33": -1.37}, "refractive_indices_for_light_polarised": {"along b": 2.759, "at θ = 12° from z and φ = 0° from x": 2.789, "at θ = 78° from z and φ = 180° from x": 2.812}, "miller_ratio_pm_per_V": 0.116}, "structure": {"cell": {"a": 13.712, "b": 4.106, "c": 7.215, "beta": 99.01}, "sites": [["Al", "2a", 0, 0, 0], ["Al", "2a", 0.2459, 0, 0.7811], ["Al", "2a", 0.4973, 0, 0.5325], ["As", "2a", 0.4299, 0, 0.8302], ["Te", "2a", 0.1869, 0, 0.0964], ["Te", "2a", 0.6904, 0, 0.554], ["Te", "2a", 0.9228, 0, 0.3243]], "relaxed_in": "r²SCAN+rVV10", "starting_structure": "a guess, made by putting other elements into a known structure and scaling its cell"}, "ground_state": {"method": "r²SCAN+rVV10", "program": "dft", "energy_above_hull_meV_per_atom": 23, "magnetic_order": "none"}, "notes_on_the_results": {"notes": ["Miller's ratio is the powder's d over the cube of the mean linear susceptibility. The run bounds its own numerical error at 0.10 pm/V in an entry of d.", "The remaining notes are on the crystal's structure and ground state.", "Another structure of this formula, one built by analogy in space group Pmn2_1, lies 7 meV per atom below the crystal."]}, "run_times": {"this_property": ["r²SCAN DFPT Raman tensors and χ⁽²⁾ with their ground state (7 atoms, 48 k-points, 972-point k-mesh for the density and further k-points of its own for the field's response): 27 min on 16 vCPUs (Intel Xeon)."]}}